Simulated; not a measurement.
{"material": "YRh₂ on 3C-SiC(110)", "family": "contacts to silicon carbide", "design": {"semiconductor": "3C-SiC", "face": "(110)", "contact": "YRh2"}, "name": "YRh₂ on 3C-SiC(110)", "semiconductor": "3C-SiC", "semiconductor_face": "(110)", "contact": "YRh2", "contact_structure": "relaxed from COD 1537870", "contact_space_group": "Fd-3m", "spin": "none, so any magnetic order is left out", "terminating_element": null, "segregated_element": null, "method": "Periodic cells of alternating semiconductor and contact, each with two interfaces and its own orientation of the contact, which takes the strain. The learned potential PET-MAD chose each cell's endings and arrangement. Our DFT code then relaxed all but the semiconductor's middle in r²SCAN (PAW, 480 eV). A barrier joins r²SCAN's Fermi level to the bulk's HSE06 band edges through the electrostatic potential in that middle, with spin–orbit coupling in the valence edge. It and the interface energy are means of the cell's two interfaces. The interface energy is against the bulk semiconductor and the strained contact, whose strain energy is the learned potential's, at the chemical potentials given, which are in the middle of any range that is left free, and against the pure element for any added atoms. That with no reservoir has each cell at the potentials that favour it least, of those that the two crystals allow. A relaxation has settled once its forces are under 0.12 eV/Å and the next step promises under 0.03 eV, or once they are under 0.35 eV/Å and two steps have gained under 0.03 eV.", "check_against_measurements": {"summary": "This method failed its comparison with measurements on such contacts. Against 8 published barriers of cleanly laid or reacted contacts on bare 6H-SiC, it was 0.39 eV off (root mean square), and 0.18 eV too high on average. Seven more, on oxygen-covered 3C-SiC, were 0.71 eV too low. Over all 15, the difference between two contacts was 0.51 eV off, which is worse than the 0.41 eV of predicting none, and had the right sign in only 12 of 23 pairs that differ by 0.2 eV or more. Most compounds, and interface energies, are unchecked. The calculated gaps are 0.11 to 0.14 eV under the measured ones in Hara's thesis (Kyoto University). So these values are this method's, and aren't known to be a real contact's.", "properties": {}}, "notes": ["with one cell, the barrier is that of the arrangement found, and another search could give a different one", "every interface is clean and at 0 K; the search lets the outer 3 to 4 Å of each crystal mix, which for a reactive metal can take up most or all of the contact, as that may be only 11 Å thick", "the search is short and can miss the lowest arrangement, and the barriers have no image lowering or band bending", "the k-mesh is shifted to leave out the zone's centre, so states at a band's very edge aren't sampled; a negative barrier means that the Fermi level lies in the band, and its size is rough", "VASP supplied the band edges' small steps from the k-mesh to the true extrema, and the spin–orbit shift"], "electron_barrier_eV": 0.65, "hole_barrier_eV": 1.57, "hse06_band_gap_eV": 2.22, "interface_energy_J_per_m2": 1.56, "interface_energy_with_no_reservoir_J_per_m2": 1.91, "values_are": "means over the cells", "cells_without_a_result": 0, "barrier_standard_error_eV": 0.27, "barrier_standard_error_is": "from the 0.27 eV by which such a contact's cells usually scatter", "chemical_potentials_against_the_elements_eV": {"Si": -0.36, "C": -0.36, "Y": -1.18, "Rh": -0.59}, "cells": [{"contact_face": "(110)", "contact_strains_percent": [0.6, 0.6], "area_angstrom2": 40.2, "formula": "C37Rh20Si42Y10", "electron_barrier_eV": 0.65, "hole_barrier_eV": 1.57, "interface_energy_J_per_m2": 1.56, "rough_electron_barriers_at_the_semiconductors_upper_and_lower_faces_from_the_field_in_its_middle_eV": [0.55, 0.75], "k_mesh": [6, 4, 1], "largest_force_eV_per_angstrom": 0.106, "relaxation_settled": true, "thickest_mixed_layer_angstrom": 0.0, "contact_atoms": 30, "contact_atoms_over_3.6_angstrom_from_the_semiconductors": 18, "structure_from_the_learned_potential": {"lattice_angstrom": [[3.079, 4.354, 0.0], [-6.157, 4.354, 0.0], [-3.248, 0.933, 34.182]], "species": ["Rh", "Rh", "Y", "Y", "Rh", "Rh", "Rh", "Rh", "Si", "Si", "Si", "Si", "Si", "C", "Si", "C", "Si", "C", "Si", "C", "Si", "C", "C", "Si", "Si", "C", "Si", "C", "Si", "C", "Si", "C", "Si", "C", "Si", "C", "Si", "C", "Si", "C", "Si", "C", "Si", "C", "Si", "C", "Si", "C", "Si", "C", "Si", "C", "Si", "C", "Si", "C", "Si", "C", "Si", "C", "Si", "C", "Si", "C", "Si", "C", "Si", "C", "Si", "C", "Si", "C", "Si", "C", "C", "Si", "C", "Si", "Si", "C", "Si", "Si", "C", "C", "Si", "C", "Si", "Y", "Y", "Rh", "Rh", "Rh", "Rh", "Rh", "Rh", "Y", "Y", "Rh", "Rh", "Rh", "Y", "Y", "Rh", "Rh", "Rh", "Rh", "Y", "Y", "Rh"], "cartesian_positions_angstrom": [[0.721, 1.269, -13.681], [-0.783, 5.808, -13.7], [1.53, 4.006, -12.684], [-1.667, 3.048, -12.568], [-3.102, 5.708, -12.534], [-4.642, 3.521, -12.056], [-1.036, 5.467, -10.844], [1.01, 1.515, -10.771], [-1.509, 1.269, -10.378], [-3.079, 8.051, -10.256], [-3.176, 4.435, -10.238], [0.082, 3.641, -10.081], [-1.466, 6.474, -8.575], [-3.109, 3.371, -8.53], [-4.649, 6.47, -8.472], [-3.062, 7.505, -8.478], [-1.575, 2.271, -8.343], [0.02, 3.239, -8.294], [-3.082, 8.674, -6.972], [-1.523, 5.452, -6.958], [-3.08, 4.375, -6.952], [-4.632, 5.406, -6.931], [-1.54, 1.086, -6.897], [0.005, 4.38, -6.876], [-1.538, 6.537, -5.406], [-3.072, 3.273, -5.404], [-4.627, 6.523, -5.393], [-3.087, 7.613, -5.406], [-1.532, 2.183, -5.368], [0.001, 3.267, -5.363], [-3.079, 4.354, -3.848], [-1.539, 5.442, -3.848], [-6.157, 4.354, -3.848], [-4.618, 5.442, -3.848], [0.0, 4.354, -3.848], [-1.539, 1.088, -3.848], [-1.539, 6.531, -2.309], [-3.079, 3.265, -2.309], [-4.618, 6.531, -2.309], [-3.079, 7.619, -2.309], [-1.539, 2.177, -2.309], [0.0, 3.265, -2.309], [-3.079, 4.354, -0.77], [-1.539, 5.442, -0.77], [-6.157, 4.354, -0.77], [-4.618, 5.442, -0.77], [0.0, 4.354, -0.77], [-1.539, 1.088, -0.77], [-1.539, 6.531, 0.77], [-3.079, 3.265, 0.77], [-4.618, 6.531, 0.77], [-3.079, 7.619, 0.77], [-1.539, 2.177, 0.77], [0.0, 3.265, 0.77], [-3.079, 4.354, 2.309], [-1.539, 5.442, 2.309], [-6.157, 4.354, 2.309], [-4.618, 5.442, 2.309], [0.0, 4.354, 2.309], [-1.539, 1.088, 2.309], [-1.539, 6.531, 3.848], [-3.079, 3.265, 3.848], [-4.618, 6.531, 3.848], [-3.079, 7.619, 3.848], [-1.539, 2.177, 3.848], [0.0, 3.265, 3.848], [-3.078, 4.358, 5.384], [-1.541, 5.449, 5.406], [-6.159, 4.349, 5.387], [-4.62, 5.437, 5.401], [0.002, 4.356, 5.383], [-1.536, 1.086, 5.378], [-1.537, 2.198, 6.89], [-3.086, 3.252, 6.911], [0.014, 3.25, 6.921], [-4.617, 6.503, 6.952], [-3.088, 7.621, 6.94], [-1.548, 6.52, 6.989], [0.001, 4.394, 8.41], [-1.581, 1.168, 8.423], [-2.993, 4.328, 8.427], [2.994, 4.374, 8.476], [-1.524, 5.435, 8.502], [-4.573, 5.392, 8.576], [-4.231, 6.829, 9.912], [0.332, 3.487, 9.995], [-2.051, 2.154, 10.014], [-1.581, 4.957, 11.014], [-4.849, 3.989, 11.104], [-0.215, 2.265, 11.478], [1.301, 4.513, 11.491], [-3.82, 6.507, 12.246], [-2.665, 2.399, 12.409], [-3.274, 4.484, 13.838], [-1.745, 6.652, 13.848], [-0.228, 3.935, 13.864], [-0.108, 0.577, 14.008], [-4.068, 6.657, 15.114], [-2.5, 2.289, 15.139], [1.343, 4.469, 16.478], [-4.755, 3.886, 16.541], [-1.743, 5.023, 16.477], [-0.196, 2.296, 16.467], [-2.478, 2.291, 17.834], [-4.04, 6.631, 17.789], [-3.278, 4.46, 19.144], [-0.129, 3.89, 19.045], [-0.222, 0.707, 19.076], [-1.736, 6.648, 19.08]]}, "structure_relaxed_in_r2scan": {"lattice_angstrom": [[3.079, 4.354, 0.0], [-6.157, 4.354, 0.0], [-3.166, 0.858, 34.169]], "species": ["Rh", "Rh", "Y", "Y", "Rh", "Rh", "Rh", "Rh", "Si", "Si", "Si", "Si", "Si", "C", "Si", "C", "Si", "C", "Si", "C", "Si", "C", "C", "Si", "Si", "C", "Si", "C", "Si", "C", "Si", "C", "Si", "C", "Si", "C", "Si", "C", "Si", "C", "Si", "C", "Si", "C", "Si", "C", "Si", "C", "Si", "C", "Si", "C", "Si", "C", "Si", "C", "Si", "C", "Si", "C", "Si", "C", "Si", "C", "Si", "C", "Si", "C", "Si", "C", "Si", "C", "Si", "C", "C", "Si", "C", "Si", "Si", "C", "Si", "Si", "C", "C", "Si", "C", "Si", "Y", "Y", "Rh", "Rh", "Rh", "Rh", "Rh", "Rh", "Y", "Y", "Rh", "Rh", "Rh", "Y", "Y", "Rh", "Rh", "Rh", "Rh", "Y", "Y", "Rh"], "cartesian_positions_angstrom": [[0.696, 1.284, -13.77], [-0.77, 5.825, -13.765], [1.53, 4.025, -12.658], [-1.681, 3.084, -12.548], [-3.109, 5.774, -12.581], [-4.59, 3.542, -12.069], [-1.1, 5.484, -10.829], [1.038, 1.529, -10.774], [-1.475, 1.29, -10.383], [-3.047, 8.073, -10.257], [-3.173, 4.414, -10.177], [0.089, 3.681, -10.081], [-1.482, 6.464, -8.554], [-3.113, 3.345, -8.51], [-4.643, 6.469, -8.488], [-3.063, 7.513, -8.477], [-1.567, 2.272, -8.346], [0.021, 3.244, -8.304], [-3.078, 8.68, -6.966], [-1.53, 5.442, -6.946], [-3.088, 4.368, -6.939], [-4.63, 5.412, -6.931], [-1.542, 1.088, -6.899], [0.003, 4.378, -6.874], [-1.541, 6.536, -5.405], [-3.075, 3.267, -5.396], [-4.626, 6.525, -5.397], [-3.087, 7.613, -5.402], [-1.532, 2.183, -5.37], [0.002, 3.265, -5.362], [-3.079, 4.354, -3.848], [-1.539, 5.442, -3.848], [-6.157, 4.354, -3.848], [-4.618, 5.442, -3.848], [0.0, 4.354, -3.848], [-1.539, 1.088, -3.848], [-1.539, 6.531, -2.309], [-3.079, 3.265, -2.309], [-4.618, 6.531, -2.309], [-3.079, 7.619, -2.309], [-1.539, 2.177, -2.309], [0.0, 3.265, -2.309], [-3.079, 4.354, -0.77], [-1.539, 5.442, -0.77], [-6.157, 4.354, -0.77], [-4.618, 5.442, -0.77], [0.0, 4.354, -0.77], [-1.539, 1.088, -0.77], [-1.539, 6.531, 0.77], [-3.079, 3.265, 0.77], [-4.618, 6.531, 0.77], [-3.079, 7.619, 0.77], [-1.539, 2.177, 0.77], [0.0, 3.265, 0.77], [-3.079, 4.354, 2.309], [-1.539, 5.442, 2.309], [-6.157, 4.354, 2.309], [-4.618, 5.442, 2.309], [0.0, 4.354, 2.309], [-1.539, 1.088, 2.309], [-1.539, 6.531, 3.848], [-3.079, 3.265, 3.848], [-4.618, 6.531, 3.848], [-3.079, 7.619, 3.848], [-1.539, 2.177, 3.848], [0.0, 3.265, 3.848], [-3.084, 4.366, 5.385], [-1.548, 5.459, 5.405], [-6.173, 4.352, 5.385], [-4.632, 5.439, 5.402], [-0.009, 4.363, 5.382], [-1.546, 1.093, 5.38], [-1.558, 2.21, 6.894], [-3.095, 3.279, 6.914], [-0.011, 3.269, 6.919], [-4.645, 6.513, 6.95], [-3.113, 7.623, 6.93], [-1.556, 6.546, 6.987], [-0.039, 4.418, 8.42], [-1.606, 1.161, 8.428], [-3.013, 4.378, 8.432], [2.953, 4.364, 8.461], [-1.546, 5.496, 8.51], [-4.622, 5.396, 8.576], [-4.429, 6.797, 9.954], [0.035, 3.337, 9.93], [-1.724, 2.222, 10.004], [-1.522, 4.928, 10.985], [-4.795, 3.882, 10.968], [-0.066, 2.009, 11.662], [1.319, 4.375, 11.477], [-3.667, 6.402, 12.23], [-2.638, 2.367, 12.282], [-3.164, 4.399, 13.853], [-1.641, 6.592, 13.853], [-0.127, 3.837, 13.84], [-0.031, 0.488, 13.95], [-3.96, 6.554, 15.121], [-2.425, 2.222, 15.109], [1.419, 4.4, 16.472], [-4.722, 3.84, 16.519], [-1.651, 4.943, 16.457], [-0.126, 2.219, 16.455], [-2.423, 2.232, 17.765], [-3.981, 6.565, 17.76], [-3.207, 4.402, 19.084], [-0.069, 3.82, 19.04], [-0.156, 0.651, 19.089], [-1.667, 6.597, 19.027]]}}], "notes_on_the_results": {"notes": ["the search could add or remove atoms at the chemical potentials given, as if from a reservoir, and the interface energy includes what that gained; had the two crystals been their only source, with pure elements left over, the same cells would give 1.91 J/m², or less if those elements reacted in turn"]}, "run_times": ["structure search with the learned potential PET-MAD (109 atoms): 530 s on 16 vCPUs (AMD EPYC).", "r²SCAN relaxation in our DFT code (109 atoms): 122 s on 16 vCPUs (Intel Xeon).", "r²SCAN single point in our DFT code (109 atoms): 363 s on 16 vCPUs (Intel Xeon)."]}